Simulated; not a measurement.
{"formula": "ScCoRh2C", "space_group": "P4/mmm", "property": "relaxed structure and formation energy", "method": {"name": "r²SCAN", "program": "dft", "known_error": "On magnetic metals in our tests, it missed measured formation enthalpies by 0.08 eV per atom and volumes by 2% on average. Its competing phases and elements may have used any of our builds. Put on one zero, their energies agreed within 0.13 meV per atom in nine of ten, but about one magnetic run in fifty ended in another state."}, "notes": ["A learned potential took the relaxation's first steps, and DFT finished it. No distortion of lower symmetry was looked for, except any that an order of spins or orbitals brings, so the crystal may be unstable against one.", "The hull is built from a list of measured and predicted phases of these elements, in the same method. Most of those were relaxed by a learned potential and then loosely by DFT, which in a few left the potential's cell as it was.", "In our tests the cohesive energies of 22 transition metals missed by 0.4 eV per atom on average, and a compound carries its elements' errors in proportion.", "The states at the Fermi level are averaged over about 0.1 eV.", "Our list of phases has no other structure of this formula, so none was compared.", "r²SCAN puts the magnetic metals Cr, Fe and Co too low in energy beside many of their compounds, so one that has been made can seem unstable, most of all where that element is among its competing phases. In our tests, the formation energies of CoSb, Co₂P, Zr₂Co, HfCo₂, FeGe, FeSi and Cr₃Si lay about 0.1 to 0.2 eV per atom above measured ones, but those of Pt's alloys with Cr or Fe (CrPt₃, FePt, FePt₃ and Fe₃Pt) lay about as far below.", "r²SCAN can give a metal moments that are too large, or that the real one lacks, and can choose the wrong order."], "structure": {"cell": {"a": 4.089, "c": 3.787}, "sites": [["Sc", "1a", 0, 0, 0], ["Co", "1c", 0.5, 0.5, 0], ["Rh", "2e", 0, 0.5, 0.5], ["C", "1d", 0.5, 0.5, 0.5]], "relaxed_in": "r²SCAN", "before_relaxation": {"source": "a calculated one from the Alexandria database", "space_group": "P4/mmm", "cell": {"a": 4.124, "c": 3.803}, "sites": [["Sc", "1a", 0, 0, 0], ["Co", "1c", 0.5, 0.5, 0], ["Rh", "2e", 0, 0.5, 0.5], ["C", "1d", 0.5, 0.5, 0.5]]}}, "values": {"formation_energy_eV_per_atom": -0.405, "energy_above_hull_meV_per_atom": 122, "cohesive_energy_eV_per_atom": 5.85, "band_gap_eV": 0.0, "states_at_fermi_level_per_eV_per_atom": 0.28, "unenhanced_sommerfeld_coefficient_mJ_per_K2_per_mol_of_atoms": 0.65, "density_g_per_cm3": 8.44, "volume_Å3_per_atom": 12.66, "magnetic_order": "antiferromagnetic", "kind_of_order_is_decided_in_this_method": true, "net_moment_μB_per_formula_unit": 0.0, "dimensions_of_bonding": 3, "is_polar": false, "nearest_neighbours_Å": {"Co–C": 1.89, "Rh–C": 2.04, "Sc–Rh": 2.79}, "neighbours": {"Sc": "8 Rh at 2.79 Å and 4 Co at 2.89 Å [cuboctahedron]", "Co": "2 C at 1.89 Å (180° apart), 8 Rh at 2.79 Å and 4 Sc at 2.89 Å", "Rh": "2 C at 2.04 Å (180° apart), 4 Sc at 2.79 Å, 4 Co at 2.79 Å and 4 Rh at 2.89 Å", "C": "2 Co at 1.89 Å and 4 Rh at 2.04 Å [CCo₂Rh₄ octahedron]"}, "shortest_distances_of_other_pairs_Å": {"Sc–Sc": 3.79, "Co–Co": 3.79}, "lowest_mixture_of_other_formulas": [{"formula": "Sc2Rh6C", "space_group": "Fm-3m", "share_of_atoms": 0.45, "formation_energy_eV_per_atom": -0.693, "structure_is_from": "Alexandria"}, {"formula": "ScRh", "space_group": "Pm-3m", "share_of_atoms": 0.2, "formation_energy_eV_per_atom": -1.075, "structure_is_from": "the Materials Project"}, {"formula": "Co", "share_of_atoms": 0.2}, {"formula": "C", "share_of_atoms": 0.15}], "energy_above_that_mixture_meV_per_atom": 122}, "notes_on_the_results": {"notes": ["The formation energy is relative to hcp Sc (ferromagnetic in r²SCAN, unlike the real metal; the moments lower that metal by about 40 meV per Sc atom), ferromagnetic fcc Co (lower in r²SCAN than its usual form), fcc Rh and graphite.", "It has no gap, as the valence and conduction bands overlap, by at least 0.36 eV."]}, "run_times": {"relaxation_and_ground_state": ["The learned potential PET-OMat, first guess at the structure, which DFT may not use (5 atoms): 8 s on 4 vCPUs (Intel Xeon).", "r²SCAN single point, 10 runs: from 8 s (5 atoms, 686 k-points, light settings) to 40 s (10 atoms, 384 k-points, spin-polarised, light settings) on 4 vCPUs (Intel Xeon), summing to 3.2 min.", "r²SCAN single point, 2 runs (10 atoms, spin-polarised): 13 s (9×9×9 k-mesh) and 16 s (686 k-points) on 16 vCPUs.", "r²SCAN relaxation, 2 runs (5 atoms, 588 k-points, spin-polarised, 5 steps): 27 to 31 s each on 4 vCPUs (Intel Xeon).", "r²SCAN relaxation, 2 runs (10 atoms, spin-polarised, 6 steps): 16 s (7×7×7 k-mesh) and 39 s (300 k-points) on 16 vCPUs (Intel Xeon).", "r²SCAN single point, 2 runs (10 atoms, spin-polarised, light settings): 37 s (384 k-points) and 62 s (350 k-points) on 4 vCPUs (Intel Xeon).", "r²SCAN single point with band energies, 3 runs (10 atoms, 9×9×9 k-mesh, spin-polarised): from 15 s (bands at 19 k-points) to 74 s (bands at 486 k-points) on 16 vCPUs (Intel Xeon), summing to 2.0 min.", "Together these used 78 vCPU-minutes."]}}